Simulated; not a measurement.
{"formula": "ZnS", "space_group": "P6_3mc", "property": "thermal expansion", "method": {"name": "the quasi-harmonic approximation to first order (Grüneisen's relation), by finite displacements in r²SCAN", "program": "The DFT code for the forces and stresses, with our own scripts for the phonons and their sums", "known_error": "In our test of r²SCAN on 31 insulators without moments, mostly simple and all bonded in three dimensions, the mean coefficient near 300 K was typically 9% from the measured one, and nine in ten were within 20%, while the seven whose axes were compared, all uniaxial, were typically 1 × 10⁻⁶/K off along an axis and 4 at worst, which a crystal that expands more may exceed."}, "notes": ["The phonons are frozen waves at 4 special wavevectors, in supercells of up to 16 atoms, with the crystal pulled and pushed by up to 0.8%.", "The modes and the stiffness are kept as at 0 K, so above 300 K a real crystal's coefficient usually rises further than these do.", "The full quasi-harmonic approximation, which lets the crystal soften as it swells and here, as a simplification, takes each frequency as a straight line in the strain, tends to overshoot in insulators.", "The listed modes are at the volume of 0 K, and their Grüneisen parameters are for pressure from all sides. A single mode's is less sure than a group's, above all at a low frequency.", "Left out are defects, melting and other changes of phase, and any anharmonicity beyond the modes' shift with strain.", "A mean coefficient is over the directions, and at one temperature unless a range is named. The bulk moduli are Reuss's bound. Those at 0 and 300 K are the static lattice's at those temperatures' volumes, so they have only the softening that comes from swelling. The modes are grouped by frequency, and their Grüneisen parameters are weighted by heat capacity. Those, the thermal pressures and any compliances are at the volume of 0 K with zero-point motion, and the mean coefficient is the thermal pressure over three times the modulus there.", "Wavevectors q are in the reciprocal axes of the conventional cell.", "The remaining notes are on the crystal's structure and ground state.", "The gap in r²SCAN is typically 20 to 30% too narrow, by our tests."], "structure": {"cell": {"a": 3.806, "c": 6.245}, "sites": [["Zn", "2b", "1/3", "2/3", 0], ["S", "2b", "1/3", "2/3", 0.3743]], "relaxed_in": "r²SCAN", "starting_structure": "a measured one from the Crystallography Open Database"}, "values": {"mean_linear_expansion_at_300_K_1e-6_per_K": 7.2, "expansion_by_axis_at_300_K_1e-6_per_K": {"a": 7.5, "b": 7.5, "c": 6.6}, "thermal_pressure_by_axis_at_300_K_MPa_per_K": {"a": 1.7, "b": 1.7, "c": 1.6}, "compliances_at_0_K_per_TPa": {"S11 + S12": 6.32, "S13": -1.84, "S33": 7.76}, "mean_linear_expansion_by_temperature_1e-6_per_K": {"100 K": 2.4, "200 K": 5.9, "300 K": 7.2, "400 K": 7.7, "500 K": 8.0, "700 K": 8.2, "1000 K": 8.3, "1300 K": 8.4}, "mean_linear_expansion_from_300_to_1000_K_1e-6_per_K": 8.1, "fully_quasi_harmonic_expansion_at_300_K_1e-6_per_K": 7.4, "mean_gruneisen_parameter_at_300_K": 0.87, "mean_frequency_by_third_of_the_modes_cm-1": {"lowest": 89, "middle": 230, "highest": 318}, "gruneisen_parameter_by_third_of_the_modes": {"lowest": -0.1, "middle": 1.4, "highest": 1.5}, "part_of_mean_expansion_by_third_of_the_modes_1e-6_per_K": {"lowest": -0.5, "middle": 3.9, "highest": 3.7}, "thermal_pressure_at_300_K_MPa_per_K": 1.7, "zero_point_swelling_percent_of_volume": 0.53, "volume_at_300_K_Å3_per_atom": 19.76, "density_at_300_K_g_per_cm3": 4.09, "static_bulk_modulus_GPa": 78, "bulk_modulus_at_0_K_GPa": 77, "bulk_modulus_at_300_K_GPa": 76, "heat_capacity_at_constant_pressure_at_300_K_J_per_K_mol_atoms": 22.7, "specific_heat_at_300_K_J_per_g_K": 0.465, "calculated_wavevectors": [{"at": "q = (0, 0, 1/4)", "percent_of_zone": 6.2, "modes_as_cm-1_and_gruneisen_parameter": [[34, -0.4], [34, -0.4], [69, -0.9], [69, -0.9], [78, 1.3], [182, 1.02], [274, 1.76], [274, 1.76], [278, 1.83], [278, 1.83], [337, 1.33], [340, 1.14]]}, {"at": "q = (1/4, 0, 1/4)", "percent_of_zone": 37.5, "modes_as_cm-1_and_gruneisen_parameter": [[66, -0.5], [70, -0.2], [86, -0.5], [110, 0.4], [141, 1.1], [179, 1.18], [281, 1.8], [284, 1.85], [290, 1.79], [303, 1.53], [332, 1.37], [336, 1.21]]}, {"at": "q = (1/2, 0, 1/4)", "percent_of_zone": 18.8, "modes_as_cm-1_and_gruneisen_parameter": [[78, -0.8], [89, -0.2], [92, -0.6], [105, 0.2], [192, 0.88], [198, 1.18], [288, 1.8], [293, 1.83], [300, 1.76], [308, 1.5], [326, 1.36], [334, 1.43]]}, {"at": "q = (1/4, 1/4, 1/4)", "percent_of_zone": 37.5, "modes_as_cm-1_and_gruneisen_parameter": [[84, -0.4], [100, 0.2], [109, 0.1], [112, 0.2], [177, 1.06], [190, 1.17], [289, 1.85], [294, 1.53], [310, 1.52], [310, 1.66], [326, 1.51], [333, 1.41]]}]}, "measured": ["The measured bulk modulus is 76.4 GPa, from the elastic constants (assessed by Ulian et al., American Mineralogist, 2020).", "The measured heat capacity is 22.95 J/(K·mol of atoms), at 298 K (assessed by Robie and Hemingway, U.S. Geological Survey Bulletin 2131, 1995).", "The measured linear thermal expansion is 4.59 × 10⁻⁶/K, along c, at 300 K (quoted by Adachi, Properties of Semiconductor Alloys, 2009).", "The measured linear thermal expansion is 6.54 × 10⁻⁶/K, in the basal plane, at 300 K (quoted by Adachi, Properties of Semiconductor Alloys, 2009).", "Measured on ZnS (phase not stated): Grüneisen parameter 0.63 (298 K).", "Measured on ZnS (zincblende, F-43m): Grüneisen parameter -0.14 (low-temperature limit, from thermal expansion).", "Measured: bulk modulus 80 GPa (energy-dispersive x-ray diffraction in a diamond anvil cell).", "Measured: density 4.09 g/cm³ (wurtzite 2H, X-ray density).", "Measured on ZnS (phase not stated): heat capacity 45.6 J/(mol K) (296 K, CVD, standard grade).", "Measured on ZnS (F-43m): heat capacity 46 J/(mol K) (298.15 K, evaluated table of thermochemical data).", "Measured on ZnS (phase not stated): heat capacity 45.8 J/(mol K) (298 K, CVD).", "Measured: linear thermal expansion coefficient 6.2 10⁻⁶/K (wurtzite 2H, 298 K, average coefficient).", "Measured: volume 19.81 Å³/atom (diffraction)."], "ground_state": {"method": "r²SCAN", "program": "dft", "energy_above_hull_meV_per_atom": 0, "magnetic_order": "none"}, "notes_on_the_results": {"notes": ["As a check, a set that samples the zone more coarsely (2 special wavevectors, in supercells of up to 16 atoms) gives a mean coefficient of 7.5 × 10⁻⁶/K and a mean Grüneisen parameter of 0.90. Along an axis the two sets' coefficients differ by up to 0.4 × 10⁻⁶/K. Both sets were chosen by the learned potentials PET-OMAD and PET-MAD, which give 7.3 and 7.3 × 10⁻⁶/K for the mean coefficient, on structures that the potentials relaxed and DFT didn't.", "In the coarser set of wavevectors, the Grüneisen parameters of the groups of modes differ by up to 0.08, and their mean frequencies by up to 4%.", "Modes with a negative Grüneisen parameter cancel 10% of what the rest adds to the mean coefficient. In the coarser set that share is 7%.", "In DFT the crystal has no imaginary mode at the wavevectors that were calculated for these numbers, near the volume that zero-point motion gives it. It is stable throughout the zone in the learned potentials PET-OMAD, PET-MAD and PET-OMat, on structures that the potentials relaxed and DFT didn't.", "A separate calculation of its harmonic spectrum, by frozen waves, found no imaginary mode at its own wavevectors."]}, "run_times": {"this_property": ["The learned potential PET-OMAD, relaxation, and quasi-harmonic phonons in supercells (4-atom unit cell): 88 s on 4 vCPUs (AMD EPYC).", "The learned potential PET-MAD, relaxation, and quasi-harmonic phonons in supercells (4-atom unit cell): 1.9 min on 4 vCPUs (AMD EPYC).", "The learned potential PET-OMat, relaxation, and quasi-harmonic phonons in supercells (4-atom unit cell): 75 s on 4 vCPUs (AMD EPYC).", "r²SCAN single point, 92 runs: from 6 s (4 atoms, 320 k-points) to 35 s (16 atoms, 48 k-points) on 4 vCPUs (AMD EPYC), summing to 34 min.", "Together these used 2.6 vCPU-hours."]}}